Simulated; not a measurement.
{"formula": "Cd2OSe", "space_group": "I-42d", "property": "point defect", "of": {"defect": "In on Cd's site"}, "method": {"name": "r²SCAN supercell at one k-point, searched from several starting structures in PBEsol, relaxed in VASP, given its energies by single points in our DFT code, corrected for its size, and set against HSE06's band edges", "program": "VASP 6.6.1 for the supercells' structures, with our DFT code for their energies, our DFT code for the band edges and the permittivity, and pydefect 0.10.1 for the correction", "known_error": "Twenty donors' levels were 0.15 eV from measured ones on average, but the seven deeper than 0.1 eV were 0.4 off and the worst 1.4; formation energies were 0.5 eV off for Schottky and Frenkel pairs, nearly all in halides, and a like calculation of neutral oxygen vacancies was 0.8 eV off. All those tests but the oxygen vacancies' had VASP's energies for the supercells, and not our DFT code's. The cells weren't relaxed again in our DFT code, which would usually change the energies only slightly."}, "notes": ["Only the nearest neighbours are listed, so longer bonds may be left out.", "The remaining notes are on the crystal's structure and ground state.", "The gap of an oxide of Zn, Cd, In or tetravalent Sn in r²SCAN is often half the real one."], "caution": "Some of these results are doubtful; see the notes after them.", "values": {"host_band_gap_eV": 0.84, "stable_charges": [1, 0], "further_charges_may_be_stable": true, "transition_levels": [{"charges": "+1/0", "above_valence_band_eV": 0.83, "below_conduction_band_eV": 0.01, "kind": "shallow donor"}], "formation_energy_with_fermi_level_at_valence_band_top_eV": {"+1": -0.79, "0": 0.04}, "formation_energy_with_fermi_level_in_mid_gap_eV": -0.37, "growth_for_these_energies": {"favours_the_defect": "most", "chemical_potentials_from_elements_at_0_K_eV": {"In": -0.92, "Cd": 0.0}, "in_equilibrium_with": ["the phases into which the crystal would decompose, in its place", "elemental Cd", "solid CdO from the Materials Project", "solid CdIn₂O₄ from the Materials Project"]}}, "structure": {"cell": {"a": 5.609, "c": 10.962}, "sites": [["Cd", "8d", 0.1815, 0.25, 0.125], ["O", "4a", 0, 0, 0], ["Se", "4b", 0, 0, 0.5]], "relaxed_in": "r²SCAN", "starting_structure": "a calculated one from the Alexandria database"}, "ground_state": {"method": "r²SCAN", "program": "our DFT code", "energy_above_hull_meV_per_atom": 84, "magnetic_order": "none"}, "notes_on_the_results": {"notes": ["Charges from +1 to −1 were calculated, in a supercell of 48 atoms whose images lie 10.4 Å apart. There, at one mean-value k-point, away from Γ, VASP relaxed ten defect structures with PBEsol, and then, with r²SCAN, the best at each charge that the defect held. A relaxation stops, often at its first step in the second functional, once it is predicted to gain under 4 meV more in the first or 8 meV in the second, and that gain is counted. One that runs out of steps may have up to 50 meV left. The size correction (after Kumagai and Oba) uses a static permittivity of 12.2 to 12.7 by axis, from our DFT code's perturbation theory with r²SCAN. That functional gives this crystal a direct gap of only 0.29 eV, so the permittivity is a rough one, from a coarse k-mesh that avoids the points of high symmetry.", "Aligned by the mean electrostatic potential, HSE06's valence-band top lies 0.36 eV below r²SCAN's, and its conduction-band bottom 0.19 eV above r²SCAN's, whose gap is 0.28 eV with the supercell's settings. Unless it is said below, a deep level stays put while those edges move, so its depth changes by that edge's shift.", "The formation energies and levels are from single points in our DFT code with r²SCAN, at the same k-point, on the structures that VASP relaxed: the perfect cell's and the defect's at a charge of +1. The elements' energies are our DFT code's too, as the chemical potentials are. The structures, the spins, the orbitals that decide which states count and the band masses are VASP's. So are r²SCAN's own gap and band edges above.", "The level (+1/0) is shallow: no deeper state of its electron was found by a search that began in PBEsol, and a hydrogen-like model with a calculated band mass of 0.092 free-electron masses binds it by under 0.01 eV.", "At a charge of +1, it has 2 O at 2.10 Å and 2 Se at 2.60 Å, where Cd had 2 O at 2.21 Å and 2 Se at 2.65 Å.", "These energies put the crystal 84 meV per atom above its competing phases of other formulas, so it is taken as level with them, which narrows the chemical potentials' range or fixes them.", "At a charge of −1 the extra electrons spread widely from each of the search's usual starting structures that settled in PBEsol, whose conduction band lies too low. So four distorted starting structures were relaxed again at a k-point where that band lies 0.90 eV higher. None gave a settled structure with those electrons localised in the gap. A DX centre isn't ruled out.", "O₂ is taken as no richer than at 1000 K and 1 bar, and all else is at 0 K. With the Fermi level less than 0.79 eV above the valence-band top its energy is below zero, so it would form until it had pushed the Fermi level back. No growth is in equilibrium with so unstable a crystal. Its own atoms' chemical potentials are on average 0.08 eV higher than those that are used, and one element's may be many times that, which would shift the formation energies, but not the levels."]}, "run_times": {"this_property": ["Our DFT code, r²SCAN single point, 3 runs: from 8 s (8 atoms, 75 k-points) to 48 s (48 atoms, 1 k-point, charged cell) on 4 vCPUs (Intel Xeon), summing to 92 s.", "Our DFT code, HSE06 single point (8 atoms, 5×5×5 k-mesh): 34 s on 16 vCPUs (AMD EPYC).", "Our DFT code, HSE06 single point with band energies (8 atoms, 5×5×5 k-mesh, bands at 3 k-points): 47 s on 16 vCPUs (AMD EPYC).", "Our DFT code, r²SCAN single point with band energies (8 atoms, 5×5×5 k-mesh, bands at 4 k-points): 7 s on 4 vCPUs (AMD EPYC).", "Our DFT code, r²SCAN DFPT permittivity and Born charges with their ground state (8 atoms, 75 k-points): 7.1 min on 4 vCPUs (Intel Xeon 6975P-C).", "Our DFT code, r²SCAN DFPT Γ-point phonons with their ground state (8 atoms, 75 k-points): 57 min on 4 vCPUs (Intel Xeon Platinum 8375C).", "pydefect, finite-size charge corrections, 9 runs: 2 to 3 s each on 4 vCPUs, summing to 22 s.", "Its runs, timed or not, include those on the perfect crystal, and any on an element, but not those behind its hull of competing phases."]}}